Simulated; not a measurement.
{"material": "amorphous Ti₆₀Ca₄₀", "nominal_atomic_percent": {"Ca": 40.0, "Ti": 60.0}, "how_its_cells_were_made": "The learned potential PET-MAD-S 1.6 cooled 6 melts of about 100 atoms (starting temperature 1600 to 1800 K) at 17 to 20 K/ps, with its pressure corrected to DFT's, to 45% of their starting temperature, and then to 300 K in a few ps. VASP, in r²SCAN at one k-point, without spin, then relaxed each glass's atoms and volume at 0 K. So fast a quench leaves more disorder than a real glass has, and the composition may really crystallise or unmix.", "caution": "Some of these results are doubtful; see the notes after them.", "cells": 6, "density": {"method": "The volume that VASP's r²SCAN gave after the learned potential's quench.", "known_error": "Against 31 measured amorphous metals it was 3% high on average, and its root-mean-square error in a change was 9%.", "g_per_cm3": 2.73}, "resistivity": {"method": "Calculated by the Kubo–Greenwood formula, in r²SCAN without spin, by our plane-wave PAW DFT code, at 500 eV on a shifted 3×3×3 mesh. The formula's delta function is broadened to a half-width of 0.1 eV at 1/e of its height. The cells' conductivities are averaged over the axes and then over the cells. The structure is VASP's relaxed one, with no thermal motion, so the temperature enters only by the Fermi function. Spin–orbit coupling, localisation beyond the cell, and a real sample's impurities, voids and surfaces are left out.", "known_error": "It narrowly missed our bar on 93 measured amorphous metals with under 40% of Mn, Fe and Co. It was about 10% low on average, and the root-mean-square error of the logarithm was 26% (32% among films), against 53% for one constant. By a split made afterwards, the 71 that are based on transition metals give 21% against 28%, with 83% of clearly different pairs in the right order, where our bar is 85%. All ten that measure over 300 µΩ cm came out at 0.4 to 0.7 of that. Only one of the 93 held nitrogen, and none was a boride or phosphide of an early transition metal.", "numerical_tests": "In tests on other cells, a 4×4×4 mesh moved seven resistivities by −2 to +7%. In PBEsol, 200 atoms moved three glasses' by about 1%, and raised a better conductor's by 19%. Our own sum on VASP's matrix elements agreed within 3% in three cells, in r²SCAN and PBEsol.", "cautions": ["Some of these results are doubtful; see the notes after them."], "at_300_k_microohm_cm": 198.0, "its_standard_error_over_the_cells": 5.0, "by_cell_microohm_cm": {"1": 215.0, "2": 200.0, "3": 208.0, "4": 205.0, "5": 190.0, "6": 177.0}, "at_other_broadenings_microohm_cm": {"0.05 eV": 202.0, "0.2 eV": 195.0, "0.4 eV": 197.0}, "notes_on_the_results": {"cautions": ["In cell 5, the program found no broadening at which the conductivity is level at 300 K.", "Among the checked alloys that were calculated at 100 to 200 µΩ cm, one constant did as well as this method (22%), so a small difference from another such alloy may not be real."]}}, "thermal_conductivity": {"method": "The electrons' part is from the same Kubo–Greenwood sums, in r²SCAN without spin, by our plane-wave PAW DFT code. The vibrations' part is by the harmonic theory of Allen and Feldman, in r²SCAN without spin, by our plane-wave PAW DFT code. That relaxed the atoms of cells 1 and 2 again, and found the force constants by perturbation theory, at 500 eV and Γ with the levels smeared by 0.2 eV. They were interpolated to 4×4×4 wavevectors, and the theory's delta function was given a standard deviation of 0.51 meV. The structure is frozen at every temperature. Anharmonicity and the long free paths of sound waves are left out.", "known_error": "It failed our check on 17 totals from laboratories, with a root-mean-square error of the logarithm of 44%, against 42% for a guess from one resistivity for all. Without one paper's three Fe–Sn films, whose values are indirect, those are 27 and 39%. By a split made afterwards, the seven non-magnetic ones, all bulk glasses of Zr or Pd, give 9 and 15%, but are too few to judge by. The electrons' part has the resistivity's error. In five non-magnetic glasses the vibrations' part was 0.4 to 0.8 of what the measured total leaves after the Wiedemann–Franz law. Only room temperature was compared.", "cautions": ["Some of these results are doubtful; see the notes after them."], "total_at_300_k_w_per_m_k": 4.16, "electrons_part_at_300_k_w_per_m_k": 3.68, "their_lorenz_number_v2_per_k2": 2.43e-08, "vibrations_part_at_300_k_w_per_m_k": 0.48, "total_by_temperature_w_per_m_k": {"100 K": 1.62, "150 K": 2.28, "200 K": 2.92, "250 K": 3.54, "300 K": 4.16, "400 K": 5.41, "500 K": 6.68, "600 K": 7.95}, "notes_on_the_results": {"cautions": ["In cell 1, some interpolated modes away from Γ are imaginary, and are left out."]}}, "thermopower": {"method": "The same Kubo–Greenwood sums, in r²SCAN without spin, by our plane-wave PAW DFT code.", "known_error": "It isn't converged in the mesh or the broadening, and halving or doubling that flipped its sign in about a third of 270 alloys. In three papers' nine glasses, eight of them based on Ca or Ga, its sign was right, and its root-mean-square error was 4 µV/K, against 6 for guessing zero. It didn't follow their changes with composition.", "at_300_k_microvolt_per_k": 1.2, "its_standard_error_over_the_cells": 0.7, "at_other_broadenings_microvolt_per_k": {"0.05 eV": 2.7, "0.2 eV": 1.5}}, "density_of_states": {"method": "Our sums over the same levels, in r²SCAN without spin, by our plane-wave PAW DFT code, each broadened by exp(−x²/s²) with s = 0.15 eV, and counting both spins.", "known_error": "It wasn't checked against measurements. A measured Sommerfeld coefficient is larger than the bare one, by the electrons' coupling to vibrations and spins.", "at_the_fermi_level_per_ev_and_atom": 1.2, "bare_sommerfeld_coefficient_mj_per_k2_and_mole_of_atoms": 2.8, "by_depth_below_the_fermi_level_per_ev_and_atom": {"0.5 eV": 1.34, "1 eV": 1.23, "1.5 eV": 1.02, "2 eV": 0.85, "2.5 eV": 0.46, "3 eV": 0.32, "3.5 eV": 0.21, "4 eV": 0.12, "4.5 eV": 0.1, "5 eV": 0.08, "5.5 eV": 0.06, "6 eV": 0.0, "6.5 eV": 0.0, "7 eV": 0.0, "7.5 eV": 0.0, "8 eV": 0.0}}, "thermodynamics": {"method": "Our harmonic sums over the modes of cells 1 and 2, in r²SCAN without spin, by our plane-wave PAW DFT code, at constant volume and with no part for electrons or spins.", "known_error": "They weren't checked against measurements. They leave out anharmonicity, expansion, the glass transition and the configurational entropy.", "heat_capacity_j_per_g_k": {"100 K": 0.367, "150 K": 0.454, "200 K": 0.494, "250 K": 0.515, "300 K": 0.527, "400 K": 0.54, "500 K": 0.546, "600 K": 0.549}, "vibrational_entropy_at_300_k_j_per_k_and_mole_of_atoms": 35.7, "zero_point_energy_mev_per_atom": 29.2}, "notes_on_the_results": {"caution": ["Some or all of this alloy's cells have partly unmixed, into domains about as wide as a cell. So the values can depend on the cell's size, and needn't be a uniform glass's."]}, "run_times": ["r²SCAN ground state and Kubo–Greenwood sums in our DFT code, 6 runs (100 atoms): 522 to 654 s each on 16 vCPUs (AMD EPYC).", "r²SCAN relaxation, perturbation theory and Allen–Feldman sums in our DFT code, 2 runs (100 atoms): 4,555 to 4,928 s each on 16 vCPUs (AMD EPYC)."]}